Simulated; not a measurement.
{"formula": "Cu2HgSiTeS3", "space_group": "Cm", "property": "point defect", "of": {"defect": "Cr on Cu's site"}, "method": {"name": "r²SCAN supercell at one k-point, searched from several starting structures in PBEsol, corrected for its size, and set against HSE06's band edges", "program": "VASP 6.6.1, with our DFT code for the band edges and the permittivity, and pydefect 0.10.1 for the correction", "known_error": "Twenty-nine levels of Ti to Cu, nearly all in tetrahedral semiconductors, were 0.2 eV from measured ones on average, but both in gaps of over 3.5 eV were 0.8 too high; formation energies were 0.5 eV off for Schottky and Frenkel pairs, nearly all in halides, and a like calculation of neutral oxygen vacancies was 0.8 eV off."}, "notes": ["Charges from +3 to −1 were calculated, in a supercell of 48 atoms whose images lie 10.3 Å apart. There, at one mean-value k-point, away from Γ, VASP relaxed 29 defect structures with PBEsol, and then, with r²SCAN, the best at each charge that the defect held. A relaxation stops, often at its first step in the second functional, once it is predicted to gain under 4 meV more in the first or 8 meV in the second, and that gain is counted. One that runs out of steps may have up to 50 meV left. The size correction (after Kumagai and Oba) uses a static permittivity of 12 to 21 by axis.", "Where Cr has a partly filled d or f shell, its levels are less sure, since r²SCAN misplaces such a shell.", "The remaining notes are on the crystal's structure and ground state.", "r²SCAN puts Cu's and Ag's filled d levels too high, so such a compound's gap is typically 0.6 to 1.1 eV too narrow, and can close."], "caution": "Some of these results are doubtful; see the notes after them.", "values": {"host_band_gap_eV": 1.21, "stable_charges": [1, 0, -1], "transition_levels": [{"charges": "+1/0", "above_valence_band_eV": 0.95, "below_conduction_band_eV": 0.26}, {"charges": "0/-1", "above_valence_band_eV": 1.07, "below_conduction_band_eV": 0.14}], "formation_energy_with_fermi_level_at_valence_band_top_eV": {"+2": 0.66, "+1": 0.37, "0": 1.32, "-1": 2.39}, "formation_energy_with_fermi_level_in_mid_gap_eV": 0.98, "growth_for_these_energies": {"favours_the_defect": "most", "chemical_potentials_from_elements_at_0_K_eV": {"Cr": -1.11, "Cu": -0.03}, "in_equilibrium_with": ["the phases into which the crystal would decompose, in its place", "solid Cu₄Si from our own calculations", "solid SiS₂ from the Materials Project", "solid Cu₅Si₂S₇ (structure by analogy)", "solid Cr₂S₃ from the Materials Project"]}, "unpaired_electrons": {"+1": 4, "0": 5, "-1": 4}, "capture_of_a_carrier": {"charge_before": 0, "captures": "hole", "zero_phonon_line_eV": 0.95, "relaxation_energy_eV": 0.31, "mean_phonon_energy_meV": 19, "huang_rhys_factor": null, "classical_barrier_to_nonradiative_capture_eV": 0.33, "emission_peak_if_radiative_eV": 0.64, "emission_width_at_300_K_eV": 0.3}}, "structure": {"cell": {"a": 8.026, "b": 7.975, "c": 6.559, "beta": 125.86}, "sites": [["Cu", "4b", 0, 0.2242, 0], ["Hg", "2a", 0.4974, 0, 0.4831], ["Si", "2a", 0.9566, 0, 0.454], ["Te", "2a", 0.341, 0, 0.7563], ["S", "2a", 0.8876, 0, 0.7272], ["S", "4b", 0.348, 0.2834, 0.2122]], "relaxed_in": "r²SCAN", "starting_structure": "a calculated one from the Open Quantum Materials Database"}, "ground_state": {"method": "r²SCAN", "program": "our DFT code", "energy_above_hull_meV_per_atom": 91, "magnetic_order": "none"}, "notes_on_the_results": {"notes": ["Aligned by the mean electrostatic potential, HSE06's valence-band top lies 0.58 eV below r²SCAN's, and its conduction-band bottom 0.11 eV above r²SCAN's, whose gap is 0.52 eV with the supercell's settings. These values leave out spin–orbit coupling, which hardly changes the ground state's gap. Unless it is said below, a deep level stays put while those edges move, so its depth changes by that edge's shift.", "At a charge of +1, with four unpaired electrons and 90% of the atoms' spin on one Cr, it has 3 S at 2.38 to 2.45 Å and 1 Te at 2.71 Å, where Cu had 3 S at 2.32 Å and 1 Te at 2.58 Å. At a charge of 0, with five unpaired electrons and 91% of the atoms' spin on one Cr, it has 3 S at 2.41 to 2.52 Å and 1 Te at 2.76 Å, where Cu had 3 S at 2.32 Å and 1 Te at 2.58 Å, and lies 0.3 Å off the site. At a charge of −1, with four unpaired electrons and 91% of the atoms' spin on one Cr, it has 3 S at 2.39 to 2.55 Å, 1 Hg at 2.72 Å and 1 Te at 2.77 Å, where Cu had 3 S at 2.32 Å and 1 Te at 2.58 Å, and lies 0.4 Å off the site, and one Hg atom has moved 0.9 Å towards the defect's site.", "These energies put the crystal 91 meV per atom above its competing phases of other formulas, so it is taken as level with them, which narrows the chemical potentials' range or fixes them.", "At a charge of 0 the defect can capture a hole from the valence-band top, which frees 0.95 eV. The atoms then move, by 9.1 amu^½ Å in mass-weighted distance, and give 0.31 eV to phonons, so the emission peaks at 0.64 eV. Of that relaxation, 0.08 eV is the correction for the cell's size, mostly for the ions' polarisation beyond it. The motion and its forces are only those within the cell. By the forces that set off that motion, the phonons' mean energy is 19 meV, and so the Huang–Rhys factor is 16. That makes the band 0.18 eV wide at half its height in the cold, and 0.30 eV at 300 K. The two states' parabolas cross 0.33 eV up, which is the classical barrier to capture without light. Any error in HSE06's gap passes into these energies. Stiff modes rule the phonons' mean energy, and far softer ones the atoms' motion, so that Huang–Rhys factor can't be trusted. This isn't the light of a transition within Cr's own d or f shells, which wasn't calculated. In our tests in GaN, this method's emission peaks were 0.15 to 0.9 eV too low.", "These numbers aren't settled, and are only for information. With the Fermi level at the valence-band top, the formation energy came out at 2.86 eV at a charge of +3.", "No growth is in equilibrium with so unstable a crystal. Its own atoms' chemical potentials are on average 0.09 eV higher than those that are used, and one element's may be many times that, which would shift the formation energies, but not the levels.", "At a charge of +2, where it isn't stable, the last carriers may be the band's own, which only so small a cell holds near the defect. The charge 0 is stable by only 0.06 eV, which is within this method's error, so it may not be stable at all. Only the nearest neighbours are listed, so longer bonds may be left out."]}, "run_times": {"this_property": ["Our DFT code, r²SCAN single point (8 atoms, 60 k-points): 6 s on 4 vCPUs (AMD EPYC 9R45).", "Our DFT code, HSE06 single point with band energies (8 atoms, 80 k-points, bands at 2 k-points): 82 s on 16 vCPUs (Intel Xeon).", "Our DFT code, r²SCAN single point with band energies (8 atoms, 5×5×5 k-mesh, bands at 4 k-points): 12 s on 4 vCPUs (Intel Xeon).", "Our DFT code, r²SCAN DFPT Γ-point phonons, permittivity and Born charges with their ground state (8 atoms, 245 k-points, further k-points of its own for the field's response): 90 s on 16 vCPUs (AMD EPYC).", "pydefect, finite-size charge corrections, 31 runs: 2 to 3 s each on 4 vCPUs, summing to 66 s.", "Its runs, timed or not, include those on the perfect crystal, and any on an element, but not those behind its hull of competing phases."]}}